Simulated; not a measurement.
{"formula": "Gd2Tl", "space_group": "P6_3/mmc", "property": "surface energy and work function", "of": {"face": "(1 0 -1 0)", "terminations": ["2 Gd, with GdTl at 1.60 Å beneath it as cut", "GdTl, with GdTl at 1.58 Å beneath it as cut"]}, "method": {"name": "r²SCAN on a slab", "program": "dft", "known_error": "In our r²SCAN tests on four faces of Fe and Ni, work functions were 0.25 to 1.0 eV too low, and Fe's mean surface energy matched measurement; other magnets' are untested."}, "notes": ["The slab was started in the crystal's magnetic order, and no other was tried at the face.", "The surface stress is rough: in our test on one face of a metal, it went from 0.8 to 1.9 N/m with the mesh and the thickness.", "The moments are sizes, for each element's outermost atoms, however deep those lie. Each is within a sphere whose radius is about 0.4 of its atom's shortest bond, so a change in that bond at the face changes the value by that alone.", "The cut breaks 21.9 Gd–Tl (3.19 to 3.58 Å) and 16.4 Gd–Gd (3.55 to 3.62 Å) bonds per nm², for the two new faces together.", "The slab's two sides differ, so its energy and stress are their means, and any pair of numbers is in the order of the terminations.", "The slab is bare and stoichiometric. A learned potential (PET-OMat, with Tb for Gd) chose its cut and starting positions, from which r²SCAN relaxed it, with its middle held. A reconstruction may have been missed, and no other thickness was tried.", "The values leave out spin–orbit coupling.", "The remaining notes are on the crystal's structure and ground state.", "r²SCAN can choose the wrong magnetic order in a metal."], "caution": "The crystal's structure or ground state is in some doubt; see the notes after the results.", "values": {"mean_surface_energy_J_per_m2": 1.1, "work_function_eV": [2.89, 3.4], "mean_tensile_surface_stress_averaged_over_directions_N_per_m": 0.8, "outer_atoms_move_out_from_slab_middle_A": [{"Gd": -0.2}, {"Gd": -0.05, "Tl": -0.04}], "moment_within_spheres_of_topmost_atoms_μB": [{"Gd": 7.73}, {"Gd": 7.19}], "their_moment_within_spheres_in_the_crystal_μB": [{"Gd": 7.66}, {"Gd": 7.33}]}, "structure": {"cell": {"a": 5.457, "c": 6.757}, "sites": [["Gd", "2a", 0, 0, 0], ["Gd", "2c", "1/3", "2/3", 0.25], ["Tl", "2d", "1/3", "2/3", 0.75]], "relaxed_in": "r²SCAN", "starting_structure": "a measured one from the Crystallography Open Database", "slab": {"atoms": 24, "thickness_A": 19.1, "surface_cell": {"a": 5.41, "b": 6.76, "gamma": 90.0}}}, "ground_state": {"method": "r²SCAN", "program": "dft", "energy_above_hull_meV_per_atom": 0, "magnetic_order": "antiferromagnetic"}, "notes_on_the_results": {"notes": ["Another cut of this face gives 1.02 J/m².", "The remaining notes are on the crystal's structure and ground state.", "In its magnetic order, a distortion strains the crystal by up to 1.0% and shifts atoms by up to 0.04 Å, which is averaged out in the structure that is given."]}, "run_times": {"this_property": ["The learned potential PET-OMat, first guess at the structure, which DFT may not use (12 atoms): 13 s on 4 vCPUs (AMD EPYC).", "The learned potential PET-OMat, screening and relaxations of candidate slabs, 3 runs (at most 96 atoms): from 51 s (1 face) to 4.9 min (13 faces) on 16 vCPUs, summing to 6.7 min.", "r²SCAN relaxation in a fixed cell (24 atoms, 24 k-points, spin-polarised, cell with vacuum, 5 steps): 13 min on 4 vCPUs (Intel Xeon Platinum 8175M).", "r²SCAN relaxation in a fixed cell, 3 runs (spin-polarised, cell with vacuum): from 1.7 min (24 atoms, 28 k-points, 5 steps) to 8.6 min (48 atoms, 16 k-points, 6 steps) on 16 vCPUs (AMD EPYC), summing to 14 min.", "r²SCAN relaxation in a fixed cell (48 atoms, 24 k-points, spin-polarised, cell with vacuum, 5 steps): 12 s on one H100 GPU.", "r²SCAN single point, 3 runs (spin-polarised): from 4.1 min (24 atoms, 280 k-points) to 9.3 min (24 atoms, 48 k-points, cell with vacuum) on 4 vCPUs (Intel Xeon), summing to 18 min.", "r²SCAN single point, 7 runs (spin-polarised): from 40 s (12 atoms, 600 k-points) to 7.0 min (48 atoms, 30 k-points, cell with vacuum) on 16 vCPUs, summing to 19 min.", "Together these used 13 vCPU-hours and 12 s of an H100.", "These runs were for 5 cuts of its faces together."]}}